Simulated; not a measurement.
{"formula": "USi2", "space_group": "I4_1/amd", "property": "relaxed structure and ground state", "method": {"name": "RPBE", "program": "dft", "in_general": "The crystal is relaxed with density functional theory in a plane-wave PAW code, using RPBE, a GGA functional, with spin. DFT starts from a learned potential's guess (PET-MAD or PET-OMat) where that lies near the starting structure, and from the starting structure too where the guess goes far. A few collinear magnetic orders are tried wherever a moment survives, and the relaxation keeps the starting symmetry unless such an order lowers it. All this is at 0 K, for perfectly ordered crystals, without zero-point energy, spin–orbit coupling, a Hubbard U or long-range dispersion forces.", "caveats": ["The moments on uranium are the spins alone, without the orbital moment, which opposes the spin and is usually as large or larger. The real moments on uranium, and their order, may be quite different, and in many such metals they vanish.", "Spin–orbit coupling, which is left out, splits the 5f bands of uranium, and DFT can miss strong correlation in them, so the real states at the Fermi level may be quite different.", "Real samples usually lack some of their Si. This is the ideal structure, with none missing."]}, "notes": ["The moments on uranium are the spins alone, without the orbital moment, which opposes the spin and is usually as large or larger. The real moments on uranium, and their order, may be quite different, and in many such metals they vanish.", "Uranium has no stable isotope, so this crystal is radioactive."], "caution": "Some of these results are doubtful; see the notes after them.", "structure": {"origin_choice": 2, "cell": {"a": 3.938, "c": 14.298}, "sites": [["U", "4a", 0, 0.75, 0.125], ["Si", "8e", 0, 0.25, 0.2931]], "relaxed_in": "RPBE", "starting_structure": "a calculated one from the Materials Project", "before_relaxation": {"left_out_as_compressed": true, "compared_with": "the relaxed cell, which is over 3% larger"}}, "values": {"volume_Å3_per_atom": 18.48, "density_g_per_cm3": 8.81, "formation_energy_eV_per_atom": -0.35, "band_gap_eV": 0.0, "magnetic_order": "antiferromagnetic", "net_spin_moment_μB_per_formula_unit": 0.0, "largest_atomic_spin_moment_μB": 1.78}, "notes_on_the_results": {"notes": ["Relaxed USi₂: space group I4_1/amd, 6 atoms in the primitive cell, 18.48 Å³ per atom, 8.81 g/cm³", "Neighbours: U has 12 Si (8 at 3.02 and 4 at 3.11 Å). Si has 3 Si (2 at 2.32 and 1 at 2.34 Å) and 6 U (4 at 3.02 and 2 at 3.11 Å). The shortest U–U distance is 3.94 Å.", "Formation energy: −0.350 eV per atom, from α-U (space group Cmcm) and Si (space group Fd-3m).", "Magnetism: antiferromagnetic, with no net moment. Spins are parallel out to 3.94 Å, and opposed in all of the U–U pairs at 4.08 Å and in none at 5.57 Å. The spins form alternating (001) layers, 3.6 Å apart. The moments within atomic spheres, whose radii are about 0.4 of each atom's shortest bond and so grow with it, are U ±1.78 μB.", "This is the lowest state found from seven collinear starts. On the structure relaxed from parallel spins, rougher runs with fewer k-points give the states these energies in meV per U, by the share of U–U pairs that are opposed: this order (none at 3.94 Å and all at 4.08 Å), −84; all at 3.94 Å and half at 4.08 Å, −66; half at 3.94 Å and 3/4 at 4.08 Å, −54; none at 3.94 Å and half at 4.08 Å, −29; parallel, 0. With the full k-points, and relaxed only where that promised a gain, this state lies 84 meV per U below parallel spins. Relaxing this order promised next to no gain, so its structure is the one to which the parallel start relaxed. The list leaves out further states, from −24 up.", "The fillings of the 5f orbitals in these states weren't compared, so some of the difference between them may not be a coupling of the spins. A test from parallel spins can end in the filling that they have here, and so can't rule that out.", "Band gap (RPBE): none, so it is a metal. The density of states at the Fermi level, averaged over about 0.1 eV, is 1.24 per eV per atom. Spin–orbit coupling, which is left out, splits the 5f bands of uranium, and DFT can miss strong correlation in them, so the real states at the Fermi level may be quite different."]}, "run_times": {"this_calculation": ["RPBE single point, 9 runs: from 2 s (6 atoms, 400 k-points, light settings) to 27 s (12 atoms, 196 k-points, spin-polarised, light settings) on 4 vCPUs (AMD EPYC), summing to 1.9 min.", "RPBE single point, 3 runs (12 atoms, spin-polarised, light settings): from 9 s to 14 s (both of those: 288 k-points) on 16 vCPUs (AMD EPYC), summing to 35 s.", "RPBE relaxation (6 atoms, 400 k-points, spin-polarised, 6 steps): 31 s on 4 vCPUs (AMD EPYC).", "RPBE single point with band energies (6 atoms, 800 k-points, bands at 184 k-points, spin-polarised): 35 s on 4 vCPUs (AMD EPYC).", "Together these used 21 vCPU-minutes."]}}